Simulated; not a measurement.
{"formula": "GaAs", "crystal": "GaAs", "space_group": "F-43m", "property": "how much a point defect lowers the lattice thermal conductivity", "of": {"defect": "Pt on Ga's site", "site": "4a (0, 0, 0)", "charge": 0, "unpaired_electrons": 1, "masses_amu": {"Pt": 195.1, "Ga": 69.7}, "1e20_per_cm3_as_percent_of_the_atoms": 0.23}, "method": {"programs": "VASP 6.6.1, with our own scripts for the relaxations and force constants", "steps": ["The defect's spin and starting structure were taken from a separate search of ours in VASP, among several structures.", "The aim was to relax it in r²SCAN in supercells of 64 and 216 sites, and in HSE06 and PBEsol in 64, and to take its force constants from moving the nearby atoms by ±0.02 Å, for its scattering of phonons. The runs have a cutoff of 420 eV and one k-point, away from Γ, but for r²SCAN's relaxation in the small supercell, which has 4 symmetric ones."], "sites_in_the_supercells": {"small": 64, "large": 216}}, "no_result": "Relaxed in r²SCAN, in the small supercell with 4 symmetric k-points, its highest filled level lies only 0.07 eV below the lowest empty one of that spin. Its vibrations would then mix those levels, which force constants don't describe.", "structure": {"host": {"cell_in_Å": {"r²SCAN": {"a": 5.672}, "HSE06": {"a": 5.667}, "PBEsol": {"a": 5.683}}, "sites_in_r²SCAN": [["Ga", "4a", 0.0, 0.0, 0.0], ["As", "4c", 0.25, 0.25, 0.25]], "starting_structure": "a measured one from the Crystallography Open Database"}}, "run_times": ["r²SCAN relaxation in VASP (64 atoms): 1,288 s on 32 vCPUs (Intel Xeon)."]}